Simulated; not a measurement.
{"material": "amorphous SiO₂/largely crystalline HfO₂ with an oxide layer of Mg", "family": "dipole layers between amorphous silica and largely crystalline hafnia", "design": {"dopant": "Mg", "codopant": null, "share": 50}, "added_cations_1e14_per_cm2": {"Mg": 7.26}, "method": "Learned potentials made this structure. NEP89 quenched the two films, and PET-MAD relaxed them, and then, with every mass set to 25 u, melted the middle of the stack at 5000 K, held it at 3200 K for 4.5 ps, cooled it to 1400 K in 9 ps and then to 100 K, and relaxed it. r²SCAN at 500 eV (PAW, Γ point, dipole correction) then relaxed it for up to 12 steps, towards 0.12 eV/Å. Atoms tagged 0 stayed where the potentials put them, and those tagged 2 moved as one body. A threshold shift is the vacuum step of a blank, which is the same stack with a layer of HfO₂, less this stack's.", "check_against_measurements": "This method missed its check: for six elements, differences between mean shifts were 0.32 V off, where 0.25 was allowed and predicting no change gives 0.44. That supports a large change's direction, and not its size. The other quantities are unchecked.", "limits": "There is no silicon channel, gate metal or fixed charge, and the layer was put at the interface by hand. The potentials have no explicit long-range electrostatics. PET-MAD's energies favour large dipoles more than r²SCAN's do, so it probably exaggerates differences between layers. The slab's free faces can set its gap.", "note": "This is one small glass. Its step scatters by about 0.8 V from glass to glass, so only the mean of many is a prediction. A state's shares are as the DFT code divides it among the atoms, and another division would give other shares.", "caution": "Some of these results are doubtful; see the notes after them.", "zero_of_the_shifts": "The blank only adds HfO₂ to HfO₂, which should shift nothing, yet its vacuum step lies 0.26 ± 0.05 V from that of the stack with no layer, for an unknown cause. So the zero of these shifts is unsure by about that much, and those from the blank were mostly more negative than the measured ones.", "threshold_shift_of_all_cells_V": {"mean": -0.404, "standard_error": 0.085, "cells": 128, "mean_from_the_stack_with_no_layer": -0.139}, "r2SCAN": {"vacuum_step_hafnia_less_silica_eV": 0.57, "slab_gap_eV": 2.675, "highest_filled_state_shares": {"O": 0.95, "Si": 0.0, "Hf": 0.05, "Mg": 0.0}, "lowest_empty_state_shares": {"O": 0.57, "Si": 0.14, "Hf": 0.01, "Mg": 0.28}, "threshold_shift_V": -2.141, "largest_force_left_eV_per_angstrom": 0.055, "dopants": {"Mg": {"effective_coordination_number": 3.73, "oxygen_bond_angstrom": 2.009, "share_of_its_oxygens_on_Si": 0.83, "share_of_its_oxygens_on_Hf": 0.43}}, "Si_O_Si_bridges": 37, "oxygens_on_one_Si": 23, "O_O_bonds": 0}, "structure_from_the_learned_potentials": {"cell_angstrom": [10.5, 10.5, 28.0], "elements": "O Si Si O O Si Si O O Si O O O O O O Si Si O O O O O Si O O O O O Si O O Si Si Si O O O O O Si O Si O O Si O Si O O O O O O Si Si Si O Si O Si O O O O O Si Si Si O O O O O O O Hf O O Hf Hf O Hf O Hf O O Hf O O O Hf O O Hf O Hf O O Hf O O O O Hf O O O Hf Hf O O O Hf O Hf O Hf O O O Hf O Hf O Hf O O O Hf O O Hf O O Hf O Hf O O O Hf O O Mg Mg O Mg Mg O O O Mg O O Mg Mg O O Mg", "tags": "0111011010010010000011001111000001011000110100110100011000110100110110001221211212112121121222211112112222122112222121112112211212111221221121221111111111111111", "positions_angstrom": [[3.617, 1.126, 7.336], [0.598, 2.688, 12.938], [10.118, 9.147, 15.379], [8.83, 1.321, 10.389], [2.63, 7.328, 5.509], [5.945, 2.064, 13.149], [1.381, 5.319, 11.988], [6.095, 4.151, 5.746], [7.226, 6.552, 13.037], [1.507, 3.139, 6.132], [9.418, 0.23, 5.963], [2.032, 8.2, 10.034], [2.141, 4.634, 5.893], [0.182, 6.115, 5.955], [6.877, 3.216, 12.482], [10.441, 2.784, 5.8], [6.279, 2.517, 5.936], [1.749, 6.162, 6.285], [7.219, 9.412, 6.815], [8.988, 1.961, 7.886], [0.595, 5.338, 10.528], [7.846, 1.024, 17.823], [2.459, 2.173, 5.235], [8.832, 9.543, 6.916], [5.022, 1.06, 12.185], [4.444, 8.249, 11.061], [8.63, 5.36, 15.051], [1.814, 3.722, 12.313], [9.32, 8.074, 6.52], [2.61, 7.685, 8.605], [4.846, 8.746, 6.276], [6.202, 2.205, 7.535], [6.778, 5.261, 6.737], [7.451, 6.96, 11.501], [9.443, 6.507, 6.891], [0.973, 2.15, 14.428], [6.769, 2.729, 9.76], [1.699, 2.822, 7.727], [9.465, 6.393, 8.523], [7.808, 2.2, 5.485], [8.801, 4.296, 16.248], [6.186, 6.393, 10.563], [3.26, 8.761, 6.052], [9.22, 3.85, 9.544], [5.09, 1.649, 5.22], [9.194, 1.832, 6.261], [2.583, 1.68, 9.79], [2.863, 7.808, 11.408], [9.324, 9.931, 8.414], [8.644, 5.915, 11.041], [3.969, 6.852, 8.918], [2.619, 8.9, 7.53], [6.53, 4.688, 8.236], [8.927, 10.106, 15.863], [2.074, 0.571, 14.797], [3.077, 2.262, 8.363], [6.088, 8.315, 7.182], [6.265, 6.781, 6.692], [9.621, 5.411, 9.858], [0.731, 1.51, 11.826], [3.602, 1.123, 5.705], [0.8, 10.067, 14.773], [8.343, 5.433, 6.392], [1.749, 6.509, 7.893], [0.291, 8.104, 16.491], [7.739, 8.492, 11.18], [5.746, 3.326, 8.613], [8.355, 2.494, 9.318], [5.187, 7.411, 9.862], [5.972, 8.356, 8.815], [3.092, 10.142, 5.202], [4.138, 3.494, 8.463], [4.2, 10.032, 17.963], [0.259, 7.945, 20.774], [0.308, 9.696, 22.729], [9.293, 9.322, 18.707], [1.674, 9.694, 21.254], [0.595, 5.855, 13.233], [0.468, 1.158, 17.449], [6.923, 2.687, 21.273], [0.363, 8.107, 18.558], [5.511, 0.942, 20.784], [9.609, 0.983, 18.835], [1.342, 6.136, 18.823], [9.514, 4.438, 22.365], [3.578, 7.308, 16.649], [8.366, 9.692, 22.794], [9.93, 4.734, 18.817], [9.624, 3.335, 12.856], [8.034, 4.437, 20.986], [2.728, 6.218, 11.682], [6.923, 6.188, 21.272], [3.109, 9.692, 22.789], [8.368, 6.192, 22.794], [1.674, 2.693, 21.252], [6.691, 9.618, 19.196], [4.682, 8.898, 16.387], [5.75, 0.966, 16.347], [4.949, 2.649, 14.258], [6.926, 9.689, 21.268], [1.567, 9.708, 19.097], [4.193, 2.102, 18.141], [5.553, 2.688, 22.745], [5.507, 4.437, 20.786], [1.672, 6.194, 21.254], [2.789, 7.944, 20.97], [7.194, 1.082, 13.719], [8.037, 7.939, 20.981], [9.513, 7.94, 22.364], [6.069, 4.512, 18.566], [6.803, 6.302, 19.184], [5.508, 7.933, 20.786], [8.367, 2.687, 22.798], [9.515, 0.941, 22.363], [5.553, 6.186, 22.745], [4.235, 9.822, 13.254], [0.257, 4.443, 20.773], [5.842, 0.885, 18.524], [2.846, 0.87, 13.39], [8.087, 4.627, 17.657], [0.31, 2.693, 22.73], [4.358, 2.752, 16.172], [6.57, 2.692, 19.23], [4.256, 4.441, 22.366], [5.552, 9.69, 22.735], [2.884, 5.682, 17.51], [9.323, 6.726, 18.651], [2.791, 0.942, 20.968], [9.416, 2.891, 19.155], [4.256, 7.94, 22.366], [5.658, 4.088, 16.673], [4.242, 5.3, 18.692], [2.438, 0.962, 18.295], [2.787, 4.446, 20.97], [0.309, 6.192, 22.731], [7.62, 7.995, 18.469], [0.262, 0.947, 20.772], [4.257, 0.94, 22.365], [3.344, 9.832, 15.099], [1.766, 2.576, 19.183], [8.04, 0.94, 20.978], [7.682, 1.086, 15.798], [3.11, 2.693, 22.781], [3.11, 6.195, 22.786], [0.512, 1.329, 9.946], [10.214, 6.475, 14.746], [2.578, 1.391, 16.166], [7.312, 7.828, 14.611], [8.288, 9.793, 9.969], [10.406, 4.416, 16.792], [2.642, 8.749, 12.653], [5.592, 8.892, 14.369], [1.05, 2.829, 16.311], [2.731, 4.057, 16.35], [9.316, 8.134, 14.397], [8.411, 1.938, 12.299], [2.935, 1.883, 11.753], [8.587, 2.823, 15.651], [6.673, 8.122, 16.697], [8.077, 4.7, 13.202]]}, "structure_after_r2SCAN": {"cell_angstrom": [10.5, 10.5, 28.0], "elements": "O Si Si O O Si Si O O Si O O O O O O Si Si O O O O O Si O O O O O Si O O Si Si Si O O O O O Si O Si O O Si O Si O O O O O O Si Si Si O Si O Si O O O O O Si Si Si O O O O O O O Hf O O Hf Hf O Hf O Hf O O Hf O O O Hf O O Hf O Hf O O Hf O O O O Hf O O O Hf Hf O O O Hf O Hf O Hf O O O Hf O Hf O Hf O O O Hf O O Hf O O Hf O Hf O O O Hf O O Mg Mg O Mg Mg O O O Mg O O Mg Mg O O Mg", "tags": "0111011010010010000011001111000001011000110100110100011000110100110110001221211212112121121222211112112222122112222121112112211212111221221121221111111111111111", "positions_angstrom": [[3.617, 1.126, 7.336], [0.524, 2.929, 12.916], [9.964, 9.485, 15.245], [8.862, 1.386, 10.395], [2.63, 7.328, 5.509], [5.837, 2.377, 13.049], [1.309, 5.558, 12.038], [6.095, 4.151, 5.746], [7.14, 6.724, 13.015], [1.507, 3.139, 6.132], [9.418, 0.23, 5.963], [2.022, 8.271, 9.993], [2.141, 4.634, 5.893], [0.182, 6.115, 5.955], [6.804, 3.502, 12.391], [10.441, 2.784, 5.8], [6.279, 2.517, 5.936], [1.749, 6.162, 6.285], [7.219, 9.412, 6.815], [8.988, 1.961, 7.886], [0.571, 5.492, 10.55], [7.721, 1.393, 17.698], [2.459, 2.173, 5.235], [8.832, 9.543, 6.916], [4.896, 1.397, 12.077], [4.436, 8.332, 11.009], [8.53, 5.766, 15.026], [1.753, 3.981, 12.375], [9.32, 8.074, 6.52], [2.61, 7.685, 8.605], [4.846, 8.746, 6.276], [6.202, 2.205, 7.535], [6.778, 5.261, 6.737], [7.397, 7.032, 11.473], [9.443, 6.507, 6.891], [0.829, 2.391, 14.415], [6.792, 2.737, 9.747], [1.699, 2.822, 7.727], [9.465, 6.393, 8.523], [7.808, 2.2, 5.485], [8.644, 4.647, 16.176], [6.14, 6.409, 10.566], [3.26, 8.761, 6.052], [9.246, 3.895, 9.536], [5.09, 1.649, 5.22], [9.194, 1.832, 6.261], [2.575, 1.719, 9.793], [2.856, 8.004, 11.395], [9.324, 9.931, 8.414], [8.588, 5.971, 11.036], [3.969, 6.852, 8.918], [2.619, 8.9, 7.53], [6.53, 4.688, 8.236], [8.815, 10.498, 15.702], [1.947, 0.882, 14.761], [3.077, 2.262, 8.363], [6.088, 8.315, 7.182], [6.265, 6.781, 6.692], [9.597, 5.468, 9.889], [0.727, 1.774, 11.801], [3.602, 1.123, 5.705], [0.708, 10.336, 14.666], [8.343, 5.433, 6.392], [1.749, 6.509, 7.893], [0.089, 8.399, 16.354], [7.687, 8.546, 11.095], [5.746, 3.326, 8.613], [8.383, 2.54, 9.312], [5.167, 7.44, 9.864], [5.972, 8.356, 8.815], [3.092, 10.142, 5.202], [4.138, 3.494, 8.463], [4.069, 10.382, 17.895], [0.11, 8.314, 20.653], [0.158, 10.066, 22.607], [9.155, 9.67, 18.566], [1.524, 10.064, 21.132], [0.459, 6.126, 13.223], [0.326, 1.499, 17.352], [6.773, 3.057, 21.151], [0.215, 8.447, 18.452], [5.362, 1.312, 20.662], [9.482, 1.333, 18.742], [1.197, 6.49, 18.693], [9.365, 4.808, 22.243], [3.436, 7.662, 16.552], [8.217, 10.062, 22.673], [9.774, 5.067, 18.733], [9.549, 3.558, 12.788], [7.884, 4.807, 20.864], [2.666, 6.444, 11.773], [6.773, 6.558, 21.151], [2.96, 10.062, 22.667], [8.219, 6.561, 22.673], [1.524, 3.063, 21.13], [6.563, 9.989, 19.076], [4.572, 9.234, 16.341], [5.6, 1.271, 16.235], [4.845, 2.97, 14.151], [6.776, 10.059, 21.146], [1.413, 10.053, 18.976], [4.067, 2.462, 18.032], [5.403, 3.057, 22.623], [5.357, 4.807, 20.664], [1.523, 6.564, 21.132], [2.639, 8.314, 20.848], [7.042, 1.347, 13.612], [7.887, 8.309, 20.859], [9.363, 8.31, 22.242], [5.904, 4.876, 18.46], [6.634, 6.662, 19.064], [5.359, 8.303, 20.664], [8.218, 3.057, 22.676], [9.365, 1.311, 22.242], [5.404, 6.556, 22.623], [4.136, 10.168, 13.244], [0.107, 4.813, 20.651], [5.721, 1.253, 18.426], [2.765, 1.212, 13.388], [7.932, 4.966, 17.581], [0.16, 3.063, 22.608], [4.223, 3.102, 16.07], [6.427, 3.06, 19.107], [4.106, 4.811, 22.245], [5.402, 10.06, 22.614], [2.725, 6.029, 17.378], [9.173, 7.07, 18.576], [2.641, 1.312, 20.846], [9.25, 3.226, 19.076], [4.106, 8.31, 22.245], [5.512, 4.44, 16.552], [4.069, 5.652, 18.563], [2.317, 1.314, 18.229], [2.637, 4.816, 20.849], [0.159, 6.561, 22.609], [7.484, 8.347, 18.392], [0.112, 1.317, 20.651], [4.107, 1.31, 22.243], [3.222, 10.135, 15.05], [1.617, 2.966, 19.041], [7.89, 1.31, 20.856], [7.525, 1.439, 15.708], [2.96, 3.063, 22.659], [2.96, 6.564, 22.664], [0.533, 1.411, 9.981], [10.114, 6.868, 14.724], [2.466, 1.704, 16.115], [7.177, 8.075, 14.532], [8.338, 9.881, 10.003], [10.244, 4.683, 16.713], [2.614, 9.09, 12.513], [5.472, 9.179, 14.296], [0.946, 3.154, 16.275], [2.594, 4.397, 16.214], [9.175, 8.491, 14.236], [8.31, 2.172, 12.26], [2.895, 2.173, 11.739], [8.3, 3.243, 15.464], [6.555, 8.457, 16.614], [8.02, 4.903, 13.249]]}, "notes_on_the_results": {"known_limit": "The melt's height was fixed by an assumed volume for each oxide, mostly near its crystal's, so the added thickness largely repeats that input, and says little about which volumes suit a glass. Also, the blank's own HfO₂ opens about two Si–O–Si bridges a cell, and leaves about four more oxygens on one Si, so a gain in bridges against the blank needn't mean that a layer makes any. "}, "run_times": ["melt and quench of 2 cells with the learned potential PET-MAD, 64 runs (160 atoms): 1,959 to 4,689 s each on 4 vCPUs (AMD EPYC, Intel Xeon).", "r²SCAN relaxation, 128 runs (160 atoms): 95 to 532 s each on 16 vCPUs (AMD EPYC, Intel Xeon).", "HSE06 single point, 4 runs (160 atoms): 400 to 609 s each on 16 vCPUs (AMD EPYC, Intel Xeon)."]}